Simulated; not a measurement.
{"formula": "BaSrAg2Se2F2", "space_group": "P4mm", "property": "dielectric response", "method": {"name": "r²SCAN perturbation theory, at 0 K", "program": "dft", "known_error": "In our tests against measurements, in r²SCAN, electronic permittivities over 5, in transition metals' compounds, were typically 16% too high (12 crystals), and static ones under 20 in those compounds were 13% off (10, mostly measured at room temperature)."}, "notes": ["The indices and the reflectance, at normal incidence, hold well below the gap and above the vibrations, and the polarisability is by Clausius and Mossotti's relation. A single permittivity is a mean over directions, and the single index and the reflectance follow from the mean electronic permittivity. The principal indices are listed lowest first, and the birefringence is their spread.", "Tensors have x along a and y in the plane of a and b, and a Born tensor is that of the atom at its site's listed position, with a row for each direction of the field. An element's sites are numbered in the structure's order.", "The listed frequencies are harmonic, at Γ and transverse, with each degenerate set given once. Stability away from Γ wasn't calculated.", "The static permittivity is for a cell that keeps its shape, so it leaves out any part from a piezoelectric strain.", "The remaining notes are on the crystal's structure and ground state.", "r²SCAN puts Cu's and Ag's filled d levels too high, so such a compound's gap is typically 0.6 to 1.1 eV too narrow, and can close."], "caution": "Some of these results are doubtful; see the notes after them.", "values": {"static_permittivity": 14.6, "electronic_permittivity": 5.11, "ionic_permittivity": 9.49, "refractive_index": 2.26, "principal_refractive_indices": [2.077, 2.345, 2.345], "birefringence": 0.269, "reflectance_below_the_gap": 0.149, "electronic_polarisability_Å3_per_formula_unit": 23.5, "static_permittivity_tensor": [[15.7, 0, 0], [0, 15.7, 0], [0, 0, 12.5]], "electronic_permittivity_tensor": [[5.5, 0, 0], [0, 5.5, 0], [0, 0, 4.31]], "born_charges_e": [{"site": "Ag", "mean": 1.01, "tensor": [[1.25, 0, 0], [0, 1.18, 0], [0, 0, 0.6]]}, {"site": "Ba", "mean": 2.93, "tensor": [[2.72, 0, 0], [0, 2.72, 0], [0, 0, 3.37]]}, {"site": "Sr", "mean": 2.9, "tensor": [[2.74, 0, 0], [0, 2.74, 0], [0, 0, 3.22]]}, {"site": "Se1", "mean": -2.17, "tensor": [[-2.51, 0, 0], [0, -2.51, 0], [0, 0, -1.47]]}, {"site": "Se2", "mean": -2.23, "tensor": [[-2.53, 0, 0], [0, -2.53, 0], [0, 0, -1.62]]}, {"site": "F", "mean": -1.73, "tensor": [[-1.52, 0, 0], [0, -1.31, 0], [0, 0, -2.34]]}], "infrared_active_frequencies_cm-1": [46, 66, 81, 95, 101, 128, 134, 134, 168, 210, 264, 277], "permittivity_that_each_adds": [1.04, 0.07, 0.67, 1.59, 2.71, 1.31, 0.01, 0.03, 0.0, 1.33, 0.01, 0.72], "other_optical_frequencies_cm-1": [67, 216], "highest_polar_longitudinal_frequency_cm-1": 351}, "structure": {"cell": {"a": 4.256, "c": 9.424}, "sites": [["Ag", "2c", 0.5, 0, 0], ["Ba", "1a", 0, 0, 0.3513], ["Sr", "1b", 0.5, 0.5, 0.6582], ["Se", "1a", 0, 0, 0.8124], ["Se", "1b", 0.5, 0.5, 0.1905], ["F", "2c", 0.5, 0, 0.5182]], "relaxed_in": "r²SCAN", "starting_structure": "a calculated one from the Open Quantum Materials Database"}, "ground_state": {"method": "r²SCAN", "program": "dft", "energy_above_hull_meV_per_atom": 7, "magnetic_order": "none"}, "notes_on_the_results": {"notes": ["The k-mesh may be coarse for the vibrations. It wasn't refined further, since a small error in their forces would change the static permittivity by under 4%.", "Of the 9.49 that the ions add to the mean permittivity, 2.71 comes from the vibration at 101 cm⁻¹ (kinetic energy 50% Se, 32% Ba and 17% Ag), 1.59 from that at 95 cm⁻¹ (55% Sr, 22% Se and 10% Ag) and 1.33 from that at 210 cm⁻¹ (85% F and 10% Sr). The lowest vibration that adds 0.1 or more is at 46 cm⁻¹ (63% Ag, 18% Ba and 11% Sr), and adds 1.04. The polar vibrations' mean frequency, weighted by what each adds and taken over inverse squares, is 90 cm⁻¹.", "The lowest optical vibration's kinetic energy is 63% Ag, 18% Ba and 11% Sr, and the highest one's 85% F."]}, "run_times": {"this_property": ["r²SCAN DFPT Γ-point phonons, permittivity and Born charges with their ground state (8 atoms, 100 k-points, further k-points of its own for the field's response): 42 s on 16 vCPUs (AMD EPYC)."]}}